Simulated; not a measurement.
{"formula": "Mn3Ir", "space_group": "P2_1/m", "property": "orbital make-up of the electronic states", "method": {"name": "r²SCAN, with Löwdin's projections of the states", "program": "our DFT code", "known_error": "In our tests on 61 crystals, our DFT code and VASP agreed within 0.05 eV on a centre and 1 point on a share nine times in ten, but another choice of orbitals often changes a share by 10 to 60% of itself, and typically moves a centre by 0.1 eV, or by 0.3 for an early metal's d and 0.7 for a metal's p."}, "notes": ["Our DFT code projects the states on free atoms' orbitals, made orthogonal by Löwdin's method, and our own script averages over energy, so counts and shares are approximate.", "A shell's centre is the mean energy of the middle 80% of its filled states, over all its element's atoms, and its marks are the means around their 10% and 90% points. Its count includes its share of the bonds, so a formally empty shell has one too.", "Energies are from the Fermi level, and states are counted down to −12 eV. A shell may have gaps between its marks, so its centre is a mean and needn't be a level. Weight in a distant band can pull a mark far out, and the centre too.", "Densities of states are of both spins, and are converged to about 5%, except beside narrow peaks and in dips. Those at the Fermi level are averaged over about 0.1 eV, so beside a steep edge they take in its tail.", "The rest of the states lies in shells that aren't named, such as most elements' outer s, or in no orbital, as between the atoms. Most metals' empty p shells aren't projected on, so their neighbours' counts and shares take in part of that weight.", "These states are calculated without spin–orbit coupling, which would split Ir 5d.", "The remaining notes are on the crystal's structure and ground state.", "A non-collinear magnetic order, of which none was calculated, may be lower.", "r²SCAN can give a metal moments that are too large, or that the real one lacks, and can choose the wrong order.", "r²SCAN's large moments on Mn made several metals' volumes over 5% too large in our tests."], "values": {"filled_shells": {"Mn 3d": {"electrons_per_atom": 5.6, "centre_eV": -3.27, "lower_mark_eV": -5.0, "upper_mark_eV": -1.3}, "Ir 5d": {"electrons_per_atom": 8.2, "centre_eV": -3.1, "lower_mark_eV": -5.1, "upper_mark_eV": -1.1}}, "states_at_the_fermi_level_per_eV_per_atom": 0.54, "mean_states_per_eV_per_atom_in_ranges_from_the_fermi_level": {"−1.5 to 0 eV": 0.7, "−0.3 to 0 eV": 0.55, "0 to 0.3 eV": 0.46, "0 to 1.5 eV": 0.83}, "shares_at_the_fermi_level_percent": {"Mn 3d": 59, "Ir 5d": 15, "the rest": 26}, "states_at_the_fermi_level_per_eV_per_atom_of_its_element": {"Mn 3d": 0.42, "Ir 5d": 0.32}}, "structure": {"cell": {"a": 4.725, "b": 13.233, "c": 5.365, "beta": 91.33}, "sites": [["Mn", "2e", 0.0059, 0.25, 0.025], ["Mn", "2e", 0.0267, 0.25, 0.5298], ["Mn", "2e", 0.5352, 0.25, 0.769], ["Mn", "4f", 0.1605, 0.5848, 0.7384], ["Mn", "4f", 0.334, 0.0814, 0.5092], ["Mn", "4f", 0.3502, 0.0872, 0.0069], ["Ir", "2e", 0.5123, 0.25, 0.2776], ["Ir", "4f", 0.1565, 0.5809, 0.2364]], "relaxed_in": "r²SCAN", "starting_structure": "a calculated one from the Alexandria database"}, "ground_state": {"method": "r²SCAN", "program": "our DFT code", "energy_above_hull_meV_per_atom": 15, "magnetic_order": "antiferromagnetic"}, "notes_on_the_results": {"notes": ["Within 1.5 eV of the Fermi level the density of states, per eV and atom and averaged over about 0.1 eV, is highest (1.25) at the upper end of that range. Within 1.5 eV of the Fermi level it is lowest (0.42) at +0.15 eV.", "The remaining notes are on the crystal's structure and ground state.", "The crystal's relaxation began in space group Pmmn with 24 atoms in the primitive cell, and didn't keep that symmetry.", "The crystal lies 15 meV per atom above another structure of this formula, one built by analogy with a form of Re₃Ir, in space group Pm-3m."]}, "run_times": {"this_property": ["Our DFT code, r²SCAN single point with density of states (48 atoms, 84 k-points, 420-point k-mesh for the density of states, spin-polarised): 11 min on 16 vCPUs (AMD EPYC)."]}}